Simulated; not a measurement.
{"formula": "MgCd3Te4", "space_group": "P-43m", "property": "core-level binding energy in X-ray photoemission", "of": {"line": "Cd 3d5/2"}, "method": {"name": "HSE06 without the valence electrons' spin–orbit coupling, with a core electron taken out of one atom in a supercell of 32 atoms, and the valence electrons relaxed (ΔSCF)", "program": "dft", "known_error": "In our tests without moments, this calculation in HSE06 put 15 measured lines of elements past Ti too low by 0.4 to 2.8 eV, so only differences between one element's crystals should be set against measurements."}, "notes": ["The hole leaves the supercell charged. The DFT code adds 0.30 eV for its periodic images, with the electrons' permittivity of 6.7 that it gives in r²SCAN.", "Counted from the valence band's top, an energy tells as much of that top as of the atom's charge, and a spectrum that is counted from the Fermi level would lie higher.", "If the valence band's top is mainly of the p states of Te, spin–orbit coupling would raise it, and the energy with it, by tenths of an eV.", "The energies are the calculation's own, with no measured line to set their scale. In the supercell, the DFT code's search for a lower state of the electrons was off. Satellites, vibrations and surfaces are left out.", "The remaining notes are on the crystal's structure and ground state.", "The gap in r²SCAN+rVV10 is typically 20 to 30% too narrow, by our tests.", "With spin–orbit coupling a gap in r²SCAN+rVV10 is usually too narrow, so it needn't be nearer the real one than the gap without."], "structure": {"cell": {"a": 6.496}, "sites": [["Mg", "1a", 0, 0, 0], ["Cd", "3c", 0, 0.5, 0.5], ["Te", "4e", 0.2472, 0.2472, 0.2472]], "relaxed_in": "r²SCAN+rVV10", "starting_structure": "an ordered model of a disordered alloy, made by putting other elements into a structure from the Materials Project or the Crystallography Open Database and relaxing it with the learned potential PET-OMat"}, "values": {"binding_energy_from_the_valence_band_top_eV": 402.04, "counted_from": "the valence band's top"}, "ground_state": {"method": "r²SCAN+rVV10", "program": "dft", "energy_above_hull_meV_per_atom": 2, "magnetic_order": "none"}, "notes_on_the_results": {"notes": ["The same calculation in plain r²SCAN gives 404.55 eV. Part of that difference is the core's own, and alike in all of the element's crystals."]}, "run_times": {"this_property": ["HSE06 single point (8 atoms, 32 k-points): 16 s on 16 vCPUs (AMD EPYC).", "r²SCAN DFPT permittivity and Born charges with their ground state (8 atoms, 5×5×5 k-mesh, further k-points of its own for the field's response): 38 s on 16 vCPUs (AMD EPYC).", "pydefect, image-charge correction: 2 s on 4 vCPUs (AMD EPYC).", "HSE06 ΔSCF core-level binding energy from a ground state and a spin-polarised core-hole run (32 atoms, 2×2×2 k-mesh): 12 min on 32 vCPUs (AMD EPYC).", "r²SCAN+rVV10 single point (8 atoms, 32 k-points): 8 s on 4 vCPUs (AMD EPYC).", "r²SCAN single point (8 atoms, 32 k-points): 6 s on 4 vCPUs (AMD EPYC).", "r²SCAN ΔSCF core-level binding energy from a ground state and a spin-polarised core-hole run (32 atoms, 2×2×2 k-mesh): 43 s on 16 vCPUs (AMD EPYC).", "Together these used 6.6 vCPU-hours."]}}